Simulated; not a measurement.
{"formula": "Sr9Cu2Zn4O14", "space_group": "C2/m", "property": "point defect", "of": {"defect": "Tb on Sr's site", "site": ["Sr", "4i", 0.1862, 0, 0.7251]}, "method": {"name": "HSE06 supercell at one k-point, with the atoms held where r²SCAN left them after a search in PBEsol, and corrected for its size, with the 4f electrons of Tb held in the core, as many as Tb³⁺ has", "program": "VASP 6.6.1, with our DFT code for the band gap and the permittivities, and pydefect 0.10.1 for the correction", "known_error": "This sort of defect wasn't checked systematically, but donors' levels deeper than 0.1 eV were 0.3 eV from measured ones on average, and anion vacancies' 0.5 eV; any level at which the 4f shell of Tb gains or loses an electron is missing, and so is any charge that needs one."}, "notes": ["This Tb has its usual valence at a charge of +1, so at −1 the last electrons may be trapped on the host's atoms beside it. Only the nearest neighbours are listed, so longer bonds may be left out.", "The remaining notes are on the crystal's structure and ground state.", "r²SCAN binds monovalent Cu in oxides too weakly against divalent Cu and the metal, by about 0.1 eV for each Cu atom in our test against measurement. So it makes Cu₂O unstable against CuO and Cu, though the real one is stable.", "r²SCAN puts Cu's and Ag's filled d levels too high, so such a compound's gap is typically 0.8 to 1.5 eV too narrow, and can close."], "caution": "Some of these results are doubtful; see the notes after them.", "values": {"host_band_gap_eV": 3.63, "stable_charges": [1, -1], "transition_levels": [{"charges": "+1/-1", "above_valence_band_eV": 3.3, "below_conduction_band_eV": 0.33}]}, "structure": {"cell": {"a": 22.109, "b": 3.614, "c": 11.298, "beta": 98.62}, "sites": [["Sr", "2a", 0, 0, 0], ["Sr", "4i", 0.0096, 0, 0.3087], ["Sr", "4i", 0.1866, 0, 0.3977], ["Sr", "4i", 0.1862, 0, 0.7251], ["Sr", "4i", 0.1934, 0, 0.0703], ["Cu", "4i", 0.3933, 0, 0.1238], ["Zn", "4i", 0.3899, 0, 0.7972], ["Zn", "4i", 0.3975, 0, 0.4616], ["O", "4i", 0.0811, 0, 0.5906], ["O", "4i", 0.0936, 0, 0.1437], ["O", "4i", 0.2974, 0, 0.7689], ["O", "4i", 0.3033, 0, 0.4297], ["O", "4i", 0.3095, 0, 0.0986], ["O", "4i", 0.4114, 0, 0.6355], ["O", "4i", 0.4748, 0, 0.1497]], "relaxed_in": "r²SCAN", "starting_structure": "a measured one from the Crystallography Open Database"}, "ground_state": {"method": "r²SCAN", "program": "our DFT code", "energy_above_hull_meV_per_atom": 2, "magnetic_order": "none"}, "notes_on_the_results": {"notes": ["Charges from +1 to −1 were calculated, in a supercell of 87 atoms whose images lie 10.8 Å apart. There, at one mean-value k-point, away from Γ, VASP relaxed 13 defect structures with PBEsol, and then, with r²SCAN, the best at each charge that the defect held. A relaxation stops, often at its first step in the second functional, once it is predicted to gain under 4 meV more in the first or 8 meV in the second, and that gain is counted. One that runs out of steps may have up to 50 meV left. The size correction (after Kumagai and Oba) uses a static permittivity of 12.0 to 13.2 by axis. Of three sites it is on the one that is lowest at a charge of +1, by 0.07 and 0.46 eV in PBEsol. Its other charges were started only there, and on another site its levels may differ. Of the five sites that Sr has, only three were calculated.", "VASP then ran HSE06 on three of the defect's structures and on the perfect cell, with the atoms held. Those are the states that were stable in r²SCAN or might become so, and the hybrid hasn't tested any other charge. The valence-band top is the perfect cell's highest level, moved by r²SCAN's step from its k-point to the true top, and the gap of 3.6 eV is HSE06's by our DFT code.", "As the Fermi level rises through the gap, the defect's charge goes from +1 to −1. (+1/−1) lies 3.30 eV above the valence-band top and 0.33 eV below the conduction-band bottom. It takes more than one electron at once (negative U), and there the charge 0 lies 0.29 eV higher by a hydrogen-like estimate.", "Counting from the valence-band top, the study from r²SCAN's energies, in the same gap, has (+1/−1) at 3.25 eV.", "At a charge of +1, it has 6 O at 2.24 to 2.47 Å, where Sr had 6 O at 2.43 to 2.68 Å. At a charge of −1, it has 6 O at 2.21 to 2.64 Å, where Sr had 6 O at 2.43 to 2.68 Å, and 2 Zn atoms have moved 0.9 to 1.0 Å off their sites.", "The 4f electrons of Tb are held in the core, so any band edge, level or trapping that they would bring is left out. At a charge of −1 the extra electrons spread widely from each of the search's usual starting structures that settled in PBEsol, whose conduction band lies too low. So four distorted starting structures were relaxed again at a k-point where that band lies 0.54 eV higher. The lowest structure that kept those electrons localised was relaxed in r²SCAN at the usual k-point, and kept them there too.", "HSE06 often makes so wide a gap too narrow, by a few tenths of an eV or, in the widest, by over 2 eV, so levels may lie further from one edge or both than is given, and one just inside the true gap may be missed."]}, "run_times": {"this_property": ["Our DFT code, r²SCAN single point (29 atoms, 40 k-points): 28 s on 4 vCPUs (AMD EPYC).", "Our DFT code, HSE06 single point with band energies (29 atoms, 40 k-points, bands at 2 k-points): 4.3 min on 32 vCPUs (AMD EPYC).", "Our DFT code, r²SCAN single point with band energies (29 atoms, 60 k-points, bands at 4 k-points): 11 s on 16 vCPUs (AMD EPYC).", "Our DFT code, r²SCAN DFPT Γ-point phonons, permittivity and Born charges with their ground state (29 atoms, 40 k-points, further k-points of its own for the field's response): 3.1 min on 16 vCPUs (AMD EPYC).", "pydefect, finite-size charge corrections, 18 runs: 2 to 4 s each on 4 vCPUs, summing to 45 s.", "Its runs, timed or not, include those on the perfect crystal, and the semilocal search for the defect's structures."]}}